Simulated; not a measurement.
{"formula": "TiSn2V3(PO4)6", "space_group": "P1", "property": "band gap", "method": {"name": "HSE06, without phonons or spin–orbit coupling, but for the values that name the coupling", "program": "dft", "known_error": "In our tests on seven magnetic oxides of Ti or V, HSE06's gap was 0.9 to 2.2 eV wider than the measured one."}, "notes": ["The least direct gap is taken within one spin.", "HSE06's band edges were sought on its k-mesh, at points where the ground state's bands lie at or near their edges, and where its own levels pointed to a narrower gap. So a place that symmetry doesn't fix is usually taken from those bands, and is only rough.", "HSE06 can hold up moments and open a false gap in a compound that is really a metal, as many with one d electron or a mixed valence are.", "That is with the moments along c, and is only an estimate, since a magnet's band edges may be other states in the two methods.", "Coordinates of k are in the reciprocal axes of the conventional cell.", "The remaining notes are on the crystal's structure and ground state.", "r²SCAN+U can choose the wrong magnetic order, or give one to a crystal that really has none.", "With a U, an order of the d orbitals can distort a crystal far more than it really does."], "caution": "The crystal's structure or ground state is in some doubt; see the notes after the results.", "structure": {"cell": {"a": 8.348, "b": 8.365, "c": 9.163, "alpha": 62.86, "beta": 63.15, "gamma": 60.1}, "sites": [["Ti", "1a", 0, 0, 0], ["Sn", "1a", 0.3193, 0.3306, 0.0191], ["Sn", "1a", 0.8261, 0.8325, 0.5094], ["V", "1a", 0.1976, 0.1996, 0.4108], ["V", "1a", 0.5018, 0.5005, 0.4988], ["V", "1a", 0.7006, 0.7039, 0.903], ["P", "1a", 0.1046, 0.8174, 0.6929], ["P", "1a", 0.321, 0.6034, 0.1952], ["P", "1a", 0.3877, 0.11, 0.6897], ["P", "1a", 0.6026, 0.8877, 0.1908], ["P", "1a", 0.8166, 0.3907, 0.6905], ["P", "1a", 0.8809, 0.3215, 0.1951], ["O", "1a", 0.0009, 0.3804, 0.5429], ["O", "1a", 0.0646, 0.2794, 0.2341], ["O", "1a", 0.0765, 0.836, 0.8625], ["O", "1a", 0.0804, 0.0076, 0.549], ["O", "1a", 0.1494, 0.7872, 0.1527], ["O", "1a", 0.2224, 0.0769, 0.8509], ["O", "1a", 0.2777, 0.4265, 0.2284], ["O", "1a", 0.2998, 0.6618, 0.6446], ["O", "1a", 0.3419, 0.5899, 0.3592], ["O", "1a", 0.3775, 0.099, 0.5319], ["O", "1a", 0.3922, 0.3039, 0.6554], ["O", "1a", 0.4208, 0.0697, 0.2252], ["O", "1a", 0.5009, 0.5951, 0.0443], ["O", "1a", 0.5816, 0.9442, 0.7173], ["O", "1a", 0.5967, 0.7119, 0.3468], ["O", "1a", 0.6013, 0.8777, 0.0288], ["O", "1a", 0.6578, 0.4063, 0.6356], ["O", "1a", 0.7077, 0.3332, 0.355], ["O", "1a", 0.7495, 0.5839, 0.7246], ["O", "1a", 0.7827, 0.9233, 0.1512], ["O", "1a", 0.8375, 0.222, 0.8533], ["O", "1a", 0.8684, 0.5027, 0.0422], ["O", "1a", 0.9219, 0.1523, 0.1427], ["O", "1a", 0.9408, 0.758, 0.7182]], "relaxed_in": "r²SCAN+U (U = 1.4 eV on Ti and 1 eV on V)", "starting_structure": "a calculated one from the Materials Project"}, "values": {"band_gap_eV": 1.86, "gap_type": "indirect, but nearly direct", "valence_top_at": "near k = (0.33, 0.01, 0.26)", "conduction_bottom_at": "Γ", "least_direct_gap_eV": 1.88, "least_direct_gap_at": "Γ", "band_gap_with_spin_orbit_eV": 1.86, "sizes_of_the_largest_moments_within_atomic_spheres_μB": {"V": 1.49}}, "ground_state": {"method": "r²SCAN+U", "program": "dft", "energy_above_hull_meV_per_atom": 30, "band_gap_eV": 0.59, "band_gap_with_spin_orbit_eV": 0.59, "magnetic_order": "ferromagnetic"}, "notes_on_the_results": {"notes": ["Both edges belong to the majority spin.", "Spin–orbit coupling doesn't change the gap in r²SCAN+U on this structure, and so is taken not to change HSE06's.", "The remaining notes are on the crystal's structure and ground state.", "The crystal's relaxation began in space group R3 with 36 atoms in the primitive cell, and didn't keep that symmetry."]}, "run_times": {"this_property": ["HSE06 single point with band energies (36 atoms, 3×3×3 k-mesh, bands at 9 k-points, spin-polarised): 2.6 min on 32 vCPUs (AMD EPYC)."]}}